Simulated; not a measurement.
{"formula": "Ti3Cr2Ge3", "space_group": "P6_3/mcm", "property": "magnetic ground state among collinear orders", "method": {"name": "r²SCAN", "program": "dft", "known_error": "On metals of V to Ni other than oxides and halides in our tests, it told rightly whether a magnet has a net moment or is an antiferromagnet in 82 of 96, made strong magnets' net moments 14% too large on average, and gave moments to 13 of 22 that have no magnetic order. Its competing phases and elements may have used any of our builds. Put on one zero, their energies agreed within 0.13 meV per atom in nine of ten, but about one magnetic run in fifty ended in another state."}, "notes": ["The moments are spins alone, and a site's is that within a sphere whose radius is about 0.4 of its atom's shortest bond.", "r²SCAN puts the magnetic metals Cr, Fe and Co too low in energy beside many of their compounds, so one that has been made can seem unstable, most of all where that element is among its competing phases.", "Plain r²SCAN's moments in the antiferromagnetic metals that we tested were about right where the measured ones are large, but 1 to 2 μB too high where those are about 2 μB or less. Plain r²SCAN also gives moments, small or large, to many metals that have no magnetic order."], "caution": "Some of these results are doubtful; see the notes after them.", "structure": {"cell": {"a": 7.414, "c": 5.076}, "sites": [["Ti", "6g", 0.2432, 0, 0.25], ["Cr", "4d", "1/3", "2/3", 0], ["Ge", "6g", 0.604, 0, 0.25]], "relaxed_in": "r²SCAN", "starting_structure": "a calculated one, made by putting other elements into a structure from the Materials Project or the Crystallography Open Database and relaxing it with the learned potential PET-OMat"}, "values": {"magnetic_order": "antiferromagnetic", "kind_of_order_is_decided_in_this_method": true, "net_moment_μB_per_formula_unit": 0.0, "site_moments_μB": {"Cr": [2.58, -2.58]}, "list_of_orders": [{"order": "the ground state's order (spins opposed in all of the Cr–Cr pairs at 2.54 Å and none at 4.28 Å)", "energy_meV_per_magnetic_atom": -224}, {"order": "spins opposed in all of the Cr–Cr pairs at 2.54 Å and all at 4.28 Å", "energy_meV_per_magnetic_atom": -170}, {"order": "spins opposed in half of the Cr–Cr pairs at 2.54 Å and none at 4.28 Å", "energy_meV_per_magnetic_atom": -112}, {"order": "parallel spins", "energy_meV_per_magnetic_atom": 0}]}, "ground_state": {"method": "r²SCAN", "program": "dft", "energy_above_hull_meV_per_atom": 30}, "notes_on_the_results": {"notes": ["By their coarse meshes of k-points, the list's energies can be several meV off.", "Spins are opposed in all of the Cr–Cr pairs at 2.54 Å. The spins form alternating (001) layers, 2.5 Å apart.", "This is the lowest state found from 25 collinear starts. The list's distances and energies, per Cr, are from rougher runs with fewer k-points, on one structure close to the final one. With the two compared states relaxed and with the full k-points, this state lies 210 meV per Cr below parallel spins. The list leaves out further states, from +7.8 up."]}}